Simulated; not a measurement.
{"formula": "NiRuAs", "space_group": "F-43m", "property": "relaxed structure and formation energy", "method": {"name": "r²SCAN", "program": "dft", "known_error": "On compounds other than oxides and halides in our tests, it missed measured formation enthalpies by 0.06 eV per atom and volumes by 1.6% on average. Its competing phases and elements may have used any of our builds. Put on one zero, their energies agreed within 0.13 meV per atom in nine of ten, but about one magnetic run in fifty ended in another state."}, "notes": ["A learned potential took the relaxation's first steps, and DFT finished it. No distortion of lower symmetry was looked for, except any that an order of spins or orbitals brings, so the crystal may be unstable against one.", "The hull is built from a list of measured and predicted phases of these elements, in the same method. Most of those were relaxed by a learned potential and then loosely by DFT, which in a few left the potential's cell as it was.", "In our tests the cohesive energies of 22 transition metals missed by 0.4 eV per atom on average, and a compound carries its elements' errors in proportion.", "The states at the Fermi level are averaged over about 0.1 eV."], "structure": {"cell": {"a": 5.552}, "sites": [["Ni", "4a", 0, 0, 0], ["Ru", "4b", 0.5, 0.5, 0.5], ["As", "4c", 0.25, 0.25, 0.25]], "relaxed_in": "r²SCAN", "before_relaxation": {"source": "a calculated one from the Open Quantum Materials Database", "space_group": "F-43m", "cell": {"a": 5.599}, "sites": [["Ni", "4a", 0, 0, 0], ["Ru", "4b", 0.5, 0.5, 0.5], ["As", "4c", 0.25, 0.25, 0.25]]}}, "values": {"formation_energy_eV_per_atom": -0.181, "energy_above_hull_meV_per_atom": 59, "cohesive_energy_eV_per_atom": 4.79, "band_gap_eV": 0.0, "states_at_fermi_level_per_eV_per_atom": 0.47, "unenhanced_sommerfeld_coefficient_mJ_per_K2_per_mol_of_atoms": 1.11, "density_g_per_cm3": 9.11, "volume_Å3_per_atom": 14.26, "magnetic_order": "none", "dimensions_of_bonding": 3, "is_polar": false, "nearest_neighbours_Å": {"Ni–As": 2.4, "Ru–As": 2.4}, "neighbours": {"Ni": "4 As at 2.40 Å and 6 Ru at 2.78 Å [NiAs₄ tetrahedron]", "Ru": "4 As at 2.40 Å and 6 Ni at 2.78 Å [RuAs₄ tetrahedron]", "As": "4 Ni at 2.40 Å and 4 Ru at 2.40 Å [AsNi₄Ru₄ cube]"}, "shortest_distances_of_other_pairs_Å": {"Ni–Ni": 3.93, "Ru–Ru": 3.93}, "lowest_mixture_of_other_formulas": [{"formula": "Ni11As8", "space_group": "P4_12_12", "share_of_atoms": 0.576, "formation_energy_eV_per_atom": -0.309, "structure_is_from": "the Materials Project"}, {"formula": "Ru", "share_of_atoms": 0.288}, {"formula": "RuAs2", "space_group": "Pnnm", "share_of_atoms": 0.136, "formation_energy_eV_per_atom": -0.451, "structure_is_from": "the Materials Project"}], "energy_above_that_mixture_meV_per_atom": 59}, "notes_on_the_results": {"notes": ["Through its 4 As, Ni shares edges with 6 Ru, and corners with 12 Ni (Ni–As–Ni 109°) and 4 Ru. Through its 4 As, Ru shares edges with 6 Ni, and corners with 4 Ni and 12 Ru (Ru–As–Ru 109°).", "The formation energy is relative to ferromagnetic fcc Ni, hcp Ru and black As (not its usual form).", "Another structure of this formula, one built by analogy with a form of MnRuAs, in space group P-62m, lies 89 meV per atom above the crystal.", "No lower state came from starting with parallel or opposed spins."]}, "run_times": {"relaxation_and_ground_state": ["The learned potential PET-OMat, first guess at the structure, which DFT may not use (3 atoms): 6 s on 4 vCPUs (AMD EPYC).", "r²SCAN single point, 8 runs: from 4 s (3 atoms, 9×9×9 k-mesh, spin-polarised, light settings) to 27 s (6 atoms, 512 k-points, spin-polarised, light settings) on 4 vCPUs (Intel Xeon), summing to 83 s.", "r²SCAN relaxation, 2 runs (3 atoms): 7 s (1,024 k-points, 5 steps) and 31 s (17×17×17 k-mesh, 4 steps) on 4 vCPUs (Intel Xeon).", "r²SCAN single point with band energies (3 atoms, 1,024 k-points, bands at 177 k-points): 16 s on 4 vCPUs (Intel Xeon).", "Together these used 9.5 vCPU-minutes."]}}